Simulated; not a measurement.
{"formula": "MgMoO4", "space_group": "P2/c", "property": "point defect", "of": {"defect": "Co on Mg's site"}, "method": {"name": "DD-RSH-CAM supercell at one k-point, with the atoms held where r²SCAN left them after a search in PBEsol, and corrected for its size", "program": "VASP 6.6.1, with our DFT code for the band gap and the permittivities, and pydefect 0.10.1 for the correction", "known_error": "Only four levels of V to Ni in semiconductors were checked, which were 0.5 eV from measured ones on average and up to 1.2."}, "notes": ["Charges from +3 to −1 were calculated, in a supercell of 96 atoms whose images lie 11.0 Å apart. There, at one mean-value k-point, away from Γ, VASP relaxed 25 defect structures with PBEsol, and then, with r²SCAN, the best at each charge that the defect held. A relaxation stops, often at its first step in the second functional, once it is predicted to gain under 4 meV more in the first or 8 meV in the second, and that gain is counted. One that runs out of steps may have up to 50 meV left. The size correction (after Kumagai and Oba) uses a static permittivity of 11.3 to 19.8 by axis.", "VASP then ran DD-RSH-CAM on five of the defect's structures and on the perfect cell, with the atoms held. Those are the states that were stable in r²SCAN or might become so, with any other spin that lay lowest in PBEsol but that neither of the two could hold, and the hybrid hasn't tested any other charge. The valence-band top is the perfect cell's highest level, moved by r²SCAN's step from its k-point to the true top, and the gap of 5.1 eV is DD-RSH-CAM's by our DFT code. DD-RSH-CAM's share of exact exchange falls from 100% at short range to 22% at long range, which is the inverse of the crystal's electronic permittivity, and is half way between at 0.3 Å. Where a band edge is made of d levels whose shell isn't full, DD-RSH-CAM's gap can be far too wide: by 1 to 3 eV in the monoxides from MnO to NiO (Liu et al., 2020, J. Phys.: Condens. Matter 32, 015502). In our tests it is 0.7 eV too wide in TiO₂, whose shell is empty, and in LiCoO₂, whose cobalt has no moment, it is 6.5 eV where HSE06 gives 4.2.", "Where Co has a partly filled d or f shell, its levels are less sure, since its structures and spins come from semilocal functionals, and a hybrid too can misplace such a shell.", "Only the nearest neighbours are listed, so longer bonds may be left out.", "The remaining notes are on the crystal's structure and ground state.", "The gap in r²SCAN is typically 20 to 30% too narrow, by our tests."], "caution": "Some of these results are doubtful; see the notes after them.", "structure": {"cell": {"a": 4.691, "b": 5.701, "c": 4.884, "beta": 89.98}, "sites": [["Mg", "2e", 0, 0.177, 0.25], ["Mo", "2f", 0.5, 0.6895, 0.25], ["O", "4g", 0.2438, 0.1217, 0.5975], ["O", "4g", 0.2836, 0.3931, 0.0591]], "relaxed_in": "r²SCAN", "starting_structure": "a calculated one from the Materials Cloud three-dimensional crystals database, as copied in the data set Massive Atomic Diversity"}, "values": {"host_band_gap_eV": 5.05, "stable_charges": [3, 1, 0], "further_charges_may_be_stable": true, "transition_levels": [{"charges": "+3/+1", "above_valence_band_eV": 0.55, "below_conduction_band_eV": 4.5}, {"charges": "+1/0", "above_valence_band_eV": 2.11, "below_conduction_band_eV": 2.94}]}, "ground_state": {"method": "r²SCAN", "program": "our DFT code", "energy_above_hull_meV_per_atom": 6, "magnetic_order": "none"}, "notes_on_the_results": {"notes": ["The study in r²SCAN has these doubts. At a charge of −1, but for the move of the conduction-band bottom to HSE06's, electrons are bound hardly more deeply than in the perfect crystal, if at all, and may lie on the host. So that charge isn't counted. Whether a charge more negative than 0 is stable isn't known, since that turns on an energy that this method can't give. The hybrid ran only on its structures, so a level beside a charge of −1 isn't settled here either.", "As the Fermi level rises through the gap, the defect's charge goes from +3 to +1, then 0. (+3/+1) lies 0.55 eV above the valence-band top and 4.50 eV below the conduction-band bottom. It takes more than one electron at once (negative U), and there the charge +2 lies 1.37 eV higher. (+1/0) lies 2.11 eV above the valence-band top and 2.94 eV below the conduction-band bottom. No negative state was found to be stable in the gap (though −1 misses by under 0.01 eV).", "Counting from the valence-band top, the study from r²SCAN's energies, in HSE06's gap of 3.9 eV, has (+3/+2) at 0.67 eV; (+2/+1) at 0.98 eV; (+1/0) at 1.88 eV; (0/−1) at 3.79 eV. That puts (+3/+2) 3.27 eV, (+2/+1) 2.97 eV, (+1/0) 2.07 eV and (0/−1) 0.15 eV below HSE06's conduction-band bottom. Not all of that study's levels are settled.", "At a charge of +1, with four unpaired electrons and 85% of the atoms' spin on one Co, it has 6 O at 1.88 to 2.16 Å, where Mg had 6 O at 2.04 to 2.18 Å. At a charge of 0, with three unpaired electrons and 95% of the atoms' spin on one Co, it has 6 O at 2.02 to 2.13 Å, where Mg had 6 O at 2.04 to 2.18 Å. At a charge of +3, with two unpaired electrons and 78% of the atoms' spin on two O, it has 6 O at 1.80 to 1.97 Å, where Mg had 6 O at 2.04 to 2.18 Å.", "At a charge of +3, DD-RSH-CAM leaves a force of 3.3 eV/Å, net of any in the perfect cell, on an atom, so that state might gain up to some tenths of an eV by relaxing.", "In r²SCAN another spin lay about as low at a charge of +2. The hybrid may not have been run with that spin, so such a charge may be more stable than it seems here.", "The remaining notes are on the crystal's structure and ground state.", "The crystal lies 6 meV per atom above another structure of this formula, a measured one (COD 2300504) in space group C2/m."]}, "run_times": {"this_property": ["Our DFT code, r²SCAN DFPT permittivity and Born charges with their ground state (12 atoms, 108 k-points, further k-points of its own for the field's response): 8 s on 16 vCPUs (AMD EPYC).", "Our DFT code, RPA@r²SCAN dielectric matrix at one q-point with its ground state (12 atoms, 4 k-points, 1,172 empty bands, 150 eV screening cutoff): 23 s on 16 vCPUs (Intel Xeon).", "Our DFT code, DD-RSH-CAM single point (12 atoms, 72 k-points): 32 s on 16 vCPUs (AMD EPYC).", "Our DFT code, DD-RSH-CAM's screened stand-in single point with band energies (12 atoms, 72 k-points, bands at 5 k-points): 69 s on 16 vCPUs (AMD EPYC).", "Our DFT code, r²SCAN single point (12 atoms, 72 k-points): 7 s on 4 vCPUs (AMD EPYC).", "Our DFT code, HSE06 single point with band energies (12 atoms, 72 k-points, bands at 5 k-points): 58 s on 16 vCPUs (AMD EPYC).", "Our DFT code, r²SCAN single point with band energies (12 atoms, 160 k-points, bands at 4 k-points): 10 s on 4 vCPUs (AMD EPYC).", "Our DFT code, r²SCAN DFPT Γ-point phonons, permittivity and Born charges with their ground state (12 atoms, 108 k-points, further k-points of its own for the field's response): 21 s on 16 vCPUs (Intel Xeon).", "pydefect, finite-size charge corrections, 34 runs: 2 to 4 s each on 4 vCPUs, summing to 86 s.", "Its runs, timed or not, include those on the perfect crystal, and the semilocal search for the defect's structures."]}}